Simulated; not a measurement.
{"formula": "CsYMgSe3", "space_group": "P2_1/m", "property": "effective masses", "method": {"name": "r²SCAN+rVV10 without spin–orbit coupling or phonons, as the bare bands' conductivity masses, averaged over each edge's carriers at 300 K", "program": "The DFT code and BoltzTraP2 26.3.1", "known_error": "In our tests against HSE06 with spin–orbit coupling, r²SCAN's mean masses were 8% off for the electrons of 12 semiconductors and 13% off for the holes of nine, which were mostly too light."}, "notes": ["A carrier's mass is the harmonic mean over directions.", "The distance to the next band is the least at one k-point, among the states within 0.1 eV of the edge.", "The remaining notes are on the crystal's structure and ground state.", "The gap in r²SCAN+rVV10 is typically 20 to 30% too narrow, by our tests."], "caution": "The crystal's structure or ground state is in some doubt; see the notes after the results.", "structure": {"cell": {"a": 9.5, "b": 4.25, "c": 10.248, "beta": 110.24}, "sites": [["Cs", "2e", 0.2201, 0.25, 0.2451], ["Y", "2e", 0.6689, 0.25, 0.1305], ["Mg", "2e", 0.0841, 0.25, 0.6134], ["Se", "2e", 0.1231, 0.25, 0.8679], ["Se", "2e", 0.5214, 0.25, 0.8428], ["Se", "2e", 0.8024, 0.25, 0.4509]], "relaxed_in": "r²SCAN+rVV10", "starting_structure": "a calculated one from the Alexandria database"}, "values": {"electron_mass_mₑ": 0.63, "electron_masses_by_direction_mₑ": {"along b": 0.3, "at 2° from a": 0.82, "at 2° from the normal to the ab plane": 4.5}, "electron_density_of_states_mass_mₑ": 0.9, "effective_density_of_conduction_states_at_300_K_per_cm3": 2.2e+19, "conduction_bottom_at": "Γ", "distance_to_the_next_conduction_band_eV": 0.43, "hole_mass_mₑ": 1.4, "hole_masses_by_direction_mₑ": {"at 3° from a": 0.74, "along b": 1.5, "at 3° from the normal to the ab plane": 9.4}, "hole_density_of_states_mass_mₑ": 1.9, "effective_density_of_valence_states_at_300_K_per_cm3": 6.8e+19, "valence_top_at": "Γ", "distance_to_the_next_valence_band_eV": 0.03}, "ground_state": {"method": "r²SCAN+rVV10", "program": "dft", "energy_above_hull_meV_per_atom": 32, "magnetic_order": "none"}, "notes_on_the_results": {"notes": ["The remaining notes are on the crystal's structure and ground state.", "Another structure of this formula, one from OQMD in space group Cmcm, lies 20 meV per atom below the crystal."]}, "run_times": {"this_property": ["r²SCAN+rVV10 single point with band energies, 6 runs (12 atoms, 24 k-points): from 6 s (bands at 46 k-points) to 30 s (bands at 276 k-points) on 16 vCPUs (Intel Xeon), summing to 2.1 min.", "BoltzTraP2, band interpolation and Boltzmann transport (12 atoms, 7 bands, 807 irreducible k-points): 26 s on 4 vCPUs (AMD EPYC).", "Together these used 35 vCPU-minutes."]}}